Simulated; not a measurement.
{"formula": "KNaZrSe3", "space_group": "C2/c", "property": "effective masses", "method": {"name": "r²SCAN+rVV10 without spin–orbit coupling or phonons, as the bare bands' conductivity masses, averaged over each edge's carriers at 300 K", "program": "The DFT code and BoltzTraP2 26.3.1", "known_error": "In our tests against HSE06 with spin–orbit coupling, r²SCAN's mean masses were 8% off for the electrons of 12 semiconductors and 13% off for the holes of nine, which were mostly too light."}, "notes": ["A carrier's mass is the harmonic mean over directions.", "The distance to the next band is the least at one k-point, among the states within 0.1 eV of the edge.", "Coordinates of k are in the reciprocal axes of the conventional cell.", "The remaining notes are on the crystal's structure and ground state.", "The gap in r²SCAN+rVV10 is typically 20 to 30% too narrow, by our tests."], "structure": {"cell": {"a": 7.192, "b": 14.311, "c": 7.015, "beta": 104}, "sites": [["K", "4e", 0, 0.2512, 0.25], ["Na", "4e", 0, 0.5772, 0.25], ["Zr", "4e", 0, 0.9459, 0.25], ["Se", "4e", 0, 0.7717, 0.25], ["Se", "8f", 0.2373, 0.0487, 0.5033]], "relaxed_in": "r²SCAN+rVV10", "starting_structure": "a calculated one from the Alexandria database"}, "values": {"electron_mass_mₑ": 1.2, "electron_masses_by_direction_mₑ": {"at 5° from [10−1]": 0.65, "at 4° from [101]": 1.8, "along b": 2.1}, "electron_density_of_states_mass_mₑ": 2.0, "effective_density_of_conduction_states_at_300_K_per_cm3": 7e+19, "conduction_bottom_at": "near k = (0.2, 1, 0.29)", "distance_to_the_next_conduction_band_eV": 0.49, "hole_mass_mₑ": 0.8, "hole_masses_by_direction_mₑ": {"at 5° from [10−1]": 0.51, "at 4° from [101]": 1.1, "along b": 1.2}, "hole_density_of_states_mass_mₑ": 0.81, "effective_density_of_valence_states_at_300_K_per_cm3": 1.8e+19, "valence_top_at": "Γ", "distance_to_the_next_valence_band_eV": 0.01}, "ground_state": {"method": "r²SCAN+rVV10", "program": "dft", "energy_above_hull_meV_per_atom": 59, "magnetic_order": "none"}, "run_times": {"this_property": ["r²SCAN+rVV10 single point with band energies, 6 runs (12 atoms, 30 k-points): from 14 s (bands at 289 k-points) to 46 s (bands at 320 k-points) on 16 vCPUs, summing to 2.8 min.", "r²SCAN+rVV10 single point with band energies (12 atoms, 30 k-points, bands at 1 k-point): 8 s on 4 vCPUs (Intel Xeon).", "BoltzTraP2, band interpolation and Boltzmann transport (12 atoms, 5 bands, 638 irreducible k-points): 28 s on 4 vCPUs (AMD EPYC).", "Together these used 46 vCPU-minutes."]}}